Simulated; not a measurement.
{"series": "The residual resistivity of metals with Zr on sites of the host, about 6 for each 100 of all the crystal's sites", "what_changes": "the host", "about": "These values are gathered from the members' own records, and the series may have further members that aren't given here. A pair of members is compared in the methods that have both. The methods disagree on it if two put it in opposite orders, each by more than any stated margin, and it's otherwise too close to tell if one is within that margin. Signs are counted likewise. A percentage is null where the mean size is within the margin. Agreement between methods doesn't show that they're right.", "quantities": [{"quantity": "the residual resistivity, in µΩ·cm", "methods_and_checks": ["The Kubo–Greenwood formula on plane-wave DFT in VASP, with our own extrapolation from an added scattering rate η to none, in three random supercells of about 200 sites, with their atoms at rest after relaxations by a learned potential and then PBEsol. The cells' scatter leaves a value unsure by several per cent or more, in all the methods alike, so close members' order is unsure. We didn't calculate whether a crystal would hold so much disorder. We compared about 680 of our results with about 3 defects for each 100 sites, in PBEsol, with the dilute limit by another method and program, which they needn't match exactly. In hosts with ample carriers, about 530 defects with no spin gave a median of 0.99 times that limit, with four fifths between 0.78 and 1.22 times, and all between 0.3 and 2.5. Another 70 weak scatterers, whose limit is under 5 µΩ·cm, gave 0.8 to 2.3 times, and 34 that were run with spin 0.2 to 1.9. In semimetals and other hosts with few carriers, 46 gave 0.1 to 3.3 times. That leaves out the cases that we call unresolved and ten whose guests lay in another place, and no larger amount was compared. The functionals share these errors, so their spread is no bound on them. This method narrowly passed its lab check on crystals. r²SCAN (or PBEsol, for three with moments) was off by a factor of 1.32 on average, where our limit for passing is 1.35, against the measured residual resistivities of 21 crystals with 2 to 26% of vacancies or solutes. It gave 0.6 to 1.3 times the measured value, but 3.5 times for one nitride whose perfect crystal is unstable. It put in the right order all ten pairs that differ only in amount, and whose measured values differ by over 20%. None had interstitials or exchanged atoms, and none was of NiAl, TiN, Ru, Mo, Rh or Ir."], "members": [{"member": "Cu (fcc), with 5.8 for each 100 of all its sites", "r²SCAN": 66.7, "PBEsol": 67.1, "LDA": 67.2}, {"member": "Al (fcc), with 5.8 for each 100 of all its sites", "r²SCAN": 35.3, "PBEsol": 33.9, "LDA": 33.5}, {"member": "Mo (bcc), with 6.0 for each 100 of all its sites", "r²SCAN": 6.4, "PBEsol": 6.1, "LDA": 6.0}, {"member": "Rh (fcc), with 5.8 for each 100 of all its sites", "r²SCAN": 17.4, "PBEsol": 17.0, "LDA": 16.9}, {"member": "Ru (hcp), with 6.2 for each 100 of all its sites", "r²SCAN": 27.6, "PBEsol": 27.4, "LDA": 27.5}, {"member": "W (bcc), with 6.0 for each 100 of all its sites", "note": "In PBEsol and LDA a higher range of η moves the value by over 20%. Spin–orbit coupling, which these values lack, raised the resistivity of a lone defect of their sort by 40% in our other runs.", "r²SCAN": 9.9, "PBEsol": 8.5, "LDA": 8.0}], "agreement": {"margin": 2.0, "all methods": {"on_each_member's_sign": {"agree": 6, "disagree": 0}, "on_each_pair's_order": {"agree": 14, "disagree": 0, "too_close_to_tell": 1}}, "PBEsol against r²SCAN": {"on_each_member's_sign": {"agree": 6, "disagree": 0}, "on_each_pair's_order": {"agree": 15, "disagree": 0}, "mean_difference": -0.55, "mean_absolute_difference_as_percent_of_the_mean_size": 2.5, "mean_absolute_difference_in_changes_between_members_as_percent_of_their_mean_size": 3.3}, "LDA against r²SCAN": {"on_each_member's_sign": {"agree": 6, "disagree": 0}, "on_each_pair's_order": {"agree": 14, "disagree": 0, "too_close_to_tell": 1}, "mean_difference": -0.7, "mean_absolute_difference_as_percent_of_the_mean_size": 3.2, "mean_absolute_difference_in_changes_between_members_as_percent_of_their_mean_size": 4.4}}}]}